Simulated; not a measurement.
{"material": "amorphous Co₆₀Fe₃₀B₁₀", "nominal_atomic_percent": {"B": 10.0, "Co": 60.0, "Fe": 30.0}, "how_its_cells_were_made": "The learned potential PET-OMat-S 1.0 cooled 4 melts of about 100 atoms (starting temperature 2700 to 3100 K) at 73 to 84 K/ps, with its pressure corrected to DFT's, to 45% of their starting temperature, and then to 300 K in a few ps. VASP, in r²SCAN at one k-point, with collinear spin from a ferromagnetic start, then relaxed each glass's atoms and volume at 0 K. So fast a quench leaves more disorder than a real glass has, and the composition may really crystallise or unmix.", "cell": "Number 3 of 4. One cell's values scatter about the glass's.", "atoms_in_the_cell": {"B": 10, "Co": 60, "Fe": 30}, "structure": {"method": "A learned potential's quench, relaxed in r²SCAN by VASP.", "cubic_cell_side_angstrom": 10.234, "positions_angstrom": {"B": [[10.07, 4.61, 10.11], [3.3, 3.46, 1.1], [1.91, 1.04, 8.33], [6.86, 5.66, 0.7], [1.06, 7.96, 8.82], [10.1, 7.45, 2.05], [5.48, 6.61, 3.77], [2.56, 4.73, 7.82], [7.17, 8.57, 2.14], [2.92, 2.13, 4.09]], "Co": [[4.26, 9.58, 5.49], [8.36, 5.75, 9.28], [5.51, 4.92, 5.14], [4.72, 8.16, 7.94], [7.14, 9.53, 8.28], [1.25, 8.74, 2.79], [4.55, 5.47, 7.35], [6.37, 0.54, 4.79], [1.09, 3.86, 6.6], [1.85, 5.02, 0.52], [6.7, 4.14, 9.04], [0.64, 7.51, 6.72], [7.06, 1.86, 0.22], [0.91, 2.25, 4.57], [0.73, 5.72, 8.28], [0.51, 9.75, 7.82], [2.16, 7.83, 4.74], [9.11, 8.05, 8.86], [3.57, 5.71, 3.99], [0.87, 1.08, 10.1], [4.55, 0.61, 3.28], [7.63, 2.3, 7.83], [2.12, 4.03, 2.89], [2.55, 9.39, 9.28], [6.4, 8.85, 6.21], [2.09, 7.64, 0.8], [8.82, 1.12, 4.06], [8.98, 0.5, 9.01], [4.6, 7.25, 5.63], [5.39, 9.43, 1.53], [8.37, 7.28, 0.98], [2.58, 1.86, 2.13], [9.97, 5.32, 2.13], [4.92, 1.63, 1.23], [7.14, 6.74, 5.27], [5.58, 3.87, 0.9], [5.36, 3.32, 6.96], [6.24, 4.99, 2.86], [7.9, 6.88, 3.13], [3.14, 1.71, 9.9], [8.23, 4.78, 4.2], [8.73, 8.38, 6.58], [7.03, 2.7, 2.72], [9.34, 4.08, 7.93], [9.15, 3.11, 5.72], [8.18, 4.19, 1.15], [5.87, 7.07, 1.75], [3.18, 2.74, 7.59], [9.15, 9.23, 2.45], [5.33, 6.02, 9.6], [5.95, 0.87, 7.04], [4.37, 1.75, 5.43], [8.97, 1.4, 1.45], [3.82, 0.49, 7.69], [2.46, 0.08, 4.1], [2.04, 1.13, 6.21], [0.07, 1.84, 7.47], [5.89, 8.58, 3.79], [0.65, 3.06, 1.19], [6.85, 2.73, 5.11]], "Fe": [[5.1, 10.11, 9.58], [8.09, 9.05, 4.46], [6.91, 6.89, 7.62], [9.96, 7.28, 4.31], [4.56, 3.25, 3.18], [2.57, 8.76, 6.94], [0.66, 4.92, 4.58], [9.52, 3.16, 3.13], [2.46, 6.06, 6.23], [3.16, 3.8, 5.42], [0.61, 0.72, 2.59], [1.31, 3.32, 9.04], [9.27, 5.87, 6.34], [4.23, 7.96, 0.22], [2.86, 6.65, 8.9], [3.76, 8.0, 2.94], [0.31, 9.8, 5.21], [3.86, 4.19, 9.41], [6.63, 7.9, 9.84], [7.04, 0.4, 2.61], [2.92, 9.95, 1.36], [8.4, 0.57, 6.38], [7.31, 4.57, 6.7], [5.28, 2.19, 9.01], [0.2, 9.17, 0.39], [0.19, 6.64, 0.09], [3.93, 5.59, 1.52], [1.69, 6.4, 2.73], [9.15, 2.74, 9.72], [7.81, 9.75, 0.45]]}}, "density": {"method": "The volume that VASP's r²SCAN gave after the learned potential's quench.", "known_error": "Against 31 measured amorphous metals it was 3% high on average, and its root-mean-square error in a change was 9%.", "g_per_cm3": 8.24}}